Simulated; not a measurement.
{"formula": "Sr3Ga3TaSi2O14", "space_group": "P321", "property": "relaxed structure and ground state", "method": {"name": "LDA", "program": "dft", "in_general": "The crystal is relaxed with density functional theory in a plane-wave PAW code, using LDA, the local density approximation, with spin. DFT starts from a learned potential's guess (PET-MAD or PET-OMat) where that lies near the starting structure, and from the starting structure too where the guess goes far. A few collinear magnetic orders are tried wherever a moment survives, and the relaxation keeps the starting symmetry unless such an order lowers it. All this is at 0 K, for perfectly ordered crystals, without zero-point energy, spin–orbit coupling, a Hubbard U or long-range dispersion forces.", "caveats": ["Its PAW files were made for PBE, and in tests two programs' LDA formation energies typically differed by 0.01 eV per atom, and by 0.02 in oxides."]}, "values": {"volume_Å3_per_atom": 12.64, "density_g_per_cm3": 5.33, "formation_energy_eV_per_atom": -3.001, "band_gap_eV": 4.16, "least_direct_gap_eV": 4.21, "magnetic_order": "none"}, "structure": {"cell": {"a": 8.181, "c": 5.015}, "sites": [["Sr", "3e", 0.4288, 0, 0], ["Ga", "3f", 0.7476, 0, 0.5], ["Ta", "1a", 0, 0, 0], ["Si", "2d", "1/3", "2/3", 0.5378], ["O", "2d", "1/3", "2/3", 0.2199], ["O", "6g", 0.0903, 0.2226, 0.233], ["O", "6g", 0.1657, 0.6933, 0.6749]], "relaxed_in": "LDA", "starting_structure": "a measured one from the Crystallography Open Database", "before_relaxation": {"space_group": "P321", "cell": {"a": 8.293, "c": 5.078}, "sites": [["Sr", "3e", 0.4292, 0, 0], ["Ga", "3f", 0.7464, 0, 0.5], ["Ta", "1a", 0, 0, 0], ["Si", "2d", "1/3", "2/3", 0.5341], ["O", "2d", "1/3", "2/3", 0.219], ["O", "6g", 0.0945, 0.2208, 0.2307], ["O", "6g", 0.1675, 0.6933, 0.669]]}}, "measured": ["Measured at an unlisted temperature: a = 8.293 Å and c = 5.078 Å (Takeda et al., Materials Research Bulletin 35, 245, 2000; COD 1526739). The relaxed volume is 3.9% smaller. In the measured cell, the relaxed fractional coordinates put every atom within 0.05 Å of its measured place."], "notes_on_the_results": {"notes": ["Relaxed Sr₃Ga₃TaSi₂O₁₄: space group P321, 23 atoms in the primitive cell, 12.64 Å³ per atom, 5.33 g/cm³", "Neighbours: Sr has 8 O at 2.45 to 2.86 Å. Ga has 4 O (2 at 1.81 and 2 at 1.85 Å) [GaO₄ tetrahedron, angles 104 to 129°]. Ta has 6 O at 1.97 Å [TaO₆ octahedron, angles 85 to 99°]. Si has 4 O (1 at 1.59 and 3 at 1.64 Å) [SiO₄ tetrahedron, angles 104 to 115°]. O1 has 1 Si at 1.59 Å and 3 Sr at 2.67 Å. O2 has 1 Ga at 1.81 Å, 1 Ta at 1.97 Å (Ga–O–Ta 118°) and 1 Sr at 2.45 Å. O3 has 1 Si at 1.64 Å, 1 Ga at 1.85 Å (Si–O–Ga 127°) and 2 Sr at 2.50 and 2.86 Å. The shortest Ga–Si distance is 3.12 Å, Ga–Ta 3.25 Å, Sr–Si 3.36 Å, Sr–Ta 3.51 Å, Ga–Ga 3.58 Å and Sr–Ga 3.62 Å.", "Formation energy: −3.001 eV per atom, from fcc Sr (space group Fm-3m), α-Ga (space group Cmce), bcc Ta (space group Im-3m), Si (space group Fd-3m) and O₂ molecules.", "Magnetism: no moments survive from a start with parallel spins.", "Band gap (LDA): 4.16 eV, indirect, from M to Γ. The least direct gap is 4.21 eV, at Γ."]}, "run_times": {"this_calculation": ["LDA single point, 2 runs (23 atoms): 17 s (36 k-points, spin-polarised) and 24 s (180 k-points) on 4 vCPUs (AMD EPYC).", "LDA relaxation (23 atoms, 36 k-points, 6 steps): 19 s on 4 vCPUs (AMD EPYC).", "LDA single point with band energies (23 atoms, 36 k-points, bands at 57 k-points): 9 s on 16 vCPUs (AMD EPYC).", "LDA single point with band energies (23 atoms, 36 k-points, bands at 32 k-points): 24 s on 4 vCPUs (AMD EPYC).", "Together these used 8.0 vCPU-minutes."]}}